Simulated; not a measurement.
{"formula": "LaCo2Ge2", "space_group": "I4/mmm", "property": "plasma frequency and Fermi velocity", "method": {"name": "r²SCAN", "program": "The DFT code and BoltzTraP2 26.3.1", "known_error": "In our tests on 28 metals, its plasma frequencies missed the measured ones by 13% in the median and were mostly too high, most of all in the magnets Fe and FeSn, at 1.7 and 2.6 times the measured."}, "notes": ["BoltzTraP2 interpolated the bands from 1385 irreducible k-points. The sums over the Fermi surface are at 300 K, without spin–orbit coupling, averaged over magnetic domains. The plasma frequency is Drude's, unscreened. All electrons are taken to have one mean free path λ, which isn't calculated. Correlations that make electrons heavier are left out.", "These are the figures of the magnetic order that is given, and can change much with that order.", "The remaining notes are on the crystal's structure and ground state.", "r²SCAN can give a metal moments that are too large, or that the real one lacks, and can choose the wrong order."], "caution": "The crystal's structure or ground state is in some doubt; see the notes after the results.", "values": {"plasma_frequency_eV": 3.16, "rms_fermi_velocity_1e5_m_per_s": 3.2, "resistivity_times_mean_free_path_1e-16_ohm_m2": 17.0, "lowest_plasma_frequency_eV": 2.89, "highest_plasma_frequency_eV": 3.65, "resistivity_times_mean_free_path_along_best_axis_1e-16_ohm_m2": 13.3, "resistivity_times_mean_free_path_along_worst_axis_1e-16_ohm_m2": 19.6}, "structure": {"cell": {"a": 4.141, "c": 10.112}, "sites": [["La", "2a", 0, 0, 0], ["Co", "4d", 0, 0.5, 0.25], ["Ge", "4e", 0, 0, 0.3621]], "relaxed_in": "r²SCAN", "starting_structure": "a calculated one from the Materials Project"}, "ground_state": {"method": "r²SCAN", "program": "dft", "energy_above_hull_meV_per_atom": 0, "magnetic_order": "antiferromagnetic"}, "notes_on_the_results": {"notes": ["The plasma frequency is 2.89 eV in the ab plane and 3.65 along c, with a root mean square of 3.16.", "The resistivity times λ is 19.6 × 10⁻¹⁶ Ω m² in the ab plane and 13.3 along c, with a harmonic mean of 17.0.", "The remaining notes are on the crystal's structure and ground state.", "In its magnetic order, a distortion strains the crystal by up to 1.2%, which is averaged out in the structure that is given."]}, "run_times": {"this_property": ["r²SCAN single point with band energies, 8 runs (10 atoms, 576 k-points, spin-polarised): from 35 s (bands at 320 k-points) to 2.1 min (bands at 693 k-points) on 16 vCPUs, summing to 8.6 min.", "BoltzTraP2, band interpolation and Boltzmann transport, 4 runs (10 atoms): from 4 s (10 bands, 84 irreducible k-points) to 13 s (12 bands, 1,385 irreducible k-points) on 4 vCPUs (AMD EPYC), summing to 28 s.", "Together these used 2.3 vCPU-hours."]}}